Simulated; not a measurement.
{"formula": "MgHgSe2", "space_group": "Pna2_1", "property": "relaxed structure and formation energy", "method": {"name": "r²SCAN+rVV10", "program": "dft"}, "notes": ["A learned potential took the relaxation's first steps, and DFT finished it. No distortion of lower symmetry was looked for, except any that an order of spins or orbitals brings, so the crystal may be unstable against one.", "The values with spin–orbit coupling rest on a further run, with no atom moved. All the others leave it out.", "The hull is built from a list of measured and predicted phases of these elements, in the same method. Most of those were relaxed by a learned potential and then loosely by DFT, which in a few left the potential's cell as it was.", "A label such as Se1 counts that element's sites, in the structure's order.", "The formation energy is relative to hcp Mg, solid Hg and trigonal Se.", "The gap in r²SCAN+rVV10 is typically 20 to 30% too narrow, by our tests."], "caution": "Some of these results are doubtful; see the notes after them.", "values": {"formation_energy_eV_per_atom": -0.826, "energy_above_hull_meV_per_atom": 37, "cohesive_energy_eV_per_atom": 2.82, "band_gap_eV": 1.28, "gap_is_direct": true, "least_direct_gap_eV": 1.28, "density_g_per_cm3": 5.79, "volume_Å3_per_atom": 27.46, "magnetic_order": "none", "formation_energy_with_spin_orbit_eV_per_atom": -0.831, "band_gap_with_spin_orbit_eV": 1.18, "least_direct_gap_with_spin_orbit_eV": 1.18, "dimensions_of_bonding": 3, "is_polar": true, "nearest_neighbours_Å": {"Mg–Se": 2.56, "Hg–Se": 2.66}, "neighbours": {"Mg": "4 Se at 2.56 Å [MgSe₄ tetrahedron]", "Hg": "4 Se (1 at 2.66 and 3 at 2.67 Å) [HgSe₄ tetrahedron]", "Se1": "2 Mg at 2.56 Å and 2 Hg at 2.67 Å", "Se2": "2 Mg at 2.56 Å and 2 Hg at 2.66 and 2.67 Å"}, "lowest_mixture_of_other_formulas": [{"formula": "HgSe", "space_group": "P3_221", "share_of_atoms": 0.5, "formation_energy_eV_per_atom": -0.254, "structure_is_from": "the Materials Project"}, {"formula": "MgSe", "space_group": "Fm-3m", "share_of_atoms": 0.5, "formation_energy_eV_per_atom": -1.473, "structure_is_from": "the Materials Project"}], "energy_above_that_mixture_meV_per_atom": 37}, "structure": {"cell": {"a": 7.405, "b": 8.5, "c": 6.979}, "sites": [["Mg", "4a", 0.084, 0.1243, 0], ["Hg", "4a", 0.0863, 0.6238, 0.0024], ["Se", "4a", 0.0766, 0.119, 0.3673], ["Se", "4a", 0.0884, 0.6323, 0.3841]], "relaxed_in": "r²SCAN+rVV10", "before_relaxation": {"source": "a calculated one from the Alexandria database", "space_group": "Pna2_1", "cell": {"a": 7.516, "b": 8.634, "c": 7.086}, "sites": [["Mg", "4a", 0.0827, 0.1249, 0], ["Hg", "4a", 0.0869, 0.6237, 0.0014], ["Se", "4a", 0.0756, 0.1183, 0.3667], ["Se", "4a", 0.0897, 0.6326, 0.384]]}}, "notes_on_the_results": {"notes": ["Through its 4 Se, Mg shares corners with 4 Mg (Mg–Se–Mg 113°) and 8 Hg. Through its 4 Se, Hg shares corners with 8 Mg and 4 Hg (Hg–Se–Hg 107°).", "The HgSe in the mixture lies 24 meV per atom below its usual form, which is in space group F-43m (COD 9000047).", "Another structure of this formula, one from Alexandria in space group Pmn2_1, lies 3 meV per atom below the crystal, which counts as a tie, and has nearly the same volume.", "No moments survive from a start with parallel spins.", "The band gap is direct, at Γ."], "on_the_method": {"known_error": "On compounds with a large volume per atom in our tests, it missed measured formation enthalpies by 0.06 eV per atom and volumes by 1.7% on average. Its competing phases and elements may have used any of our builds. Put on one zero, their energies agreed within 0.13 meV per atom in nine of ten, but about one magnetic run in fifty ended in another state."}}, "run_times": {"relaxation_and_ground_state": ["The learned potential PET-MAD, first guess at the structure, which DFT may not use (16 atoms): 11 s on 4 vCPUs (AMD EPYC).", "r²SCAN+rVV10 single point, 2 runs (16 atoms): 15 s (3×3×3 k-mesh) and 35 s (24 k-points, spin-polarised) on 4 vCPUs (AMD EPYC).", "r²SCAN+rVV10 single point (16 atoms, 96 k-points): 12 s on 16 vCPUs (AMD EPYC).", "r²SCAN+rVV10 relaxation (16 atoms, 24 k-points, 5 steps): 17 s on 16 vCPUs (AMD EPYC).", "r²SCAN+rVV10 single point with band energies (16 atoms, 24 k-points, bands at 54 k-points): 18 s on 16 vCPUs (AMD EPYC).", "r²SCAN+rVV10 single point with band energies (16 atoms, 24 k-points, bands at 4 k-points): 19 s on 4 vCPUs (AMD EPYC).", "r²SCAN+rVV10+SOC single point with band energies (16 atoms, 3×3×3 k-mesh, bands at 11 k-points): 27 s on 16 vCPUs (AMD EPYC).", "Together these used 25 vCPU-minutes."]}}